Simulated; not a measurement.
{"material": "amorphous Zr₄₃Ti₂₉Hf₁₅Al₁₃ oxide", "family": "amorphous high-κ oxides", "design": {"base": "Zr", "second": "Hf", "second_percent": 15, "third": "Ti", "third_percent": 29, "fourth": "Al", "fourth_percent": 13, "nitrogen": 0}, "nominal_atomic_percent": {"Al": 4.43, "Hf": 5.11, "O": 65.93, "Ti": 9.88, "Zr": 14.65}, "method": "One cell of this glass, which learned potentials quenched from the melt and DFT then relaxed. One cell's values scatter about the glass's. Springs kept the hot anions from pairing. So fast a quench leaves more disorder than a real glass has, and the composition may really crystallise or unmix. VASP then calculated the cells in r²SCAN+rVV10 at one k-point, without spin. A cell counts as relaxed if no force is over 0.15 eV/Å. A learned potential proposes how the ions follow a strain or a field, and directions in which it slides are pinned. That can leave one cell's modulus a fifth too high. The moduli are Voigt's averages, an upper bound. Neighbours are counted within 1.32 times the cation's usual distance to its three nearest anions, and their means are over the cations. The mean bond length averages each kind of bond's median. The formation energy is from the elements' crystals and molecules, whose runs had their own cutoff and k-meshes, with no correction. The electrons' responses are plain r²SCAN's. The spectrum is of independent electrons on a finer mesh, with the empty bands raised by HSE06's shift. Tauc's line is fitted where α is 30,000 to 200,000 per cm, and no gap is given where it ends well below the cells' lowest transitions. The index is at 633 nm, from ε∞ in a finite field, with that spectrum's dispersion.", "check_against_measurements": {"summary": "Against measurements on dense films and bulk glasses of oxides and oxynitrides, this method's mean error, and its root-mean-square error in a change, were: density 1% low and 5% (45 cases); Young's modulus 18% low and 21% (29 cases); index 1% high and 3% (34 cases); dielectric constant κ 3% low and 37% (76 cases); Tauc gap 13% low and 23% (31 cases, and 1 with no value). Over amorphous materials of all sorts, they were 1% high and 2% for 50 bond lengths, and 1% high and 13% for 53 coordination numbers. No formation energy or thermal conductivity was compared.", "properties": {"density": {"bar": "met", "least_change_taken_as_resolved": "12%"}, "Young's modulus": {"bar": "missed, with an error in a change of 21% (23% among films), against a bar of 11% and 64% for predicting no change", "least_change_taken_as_resolved": "26%"}, "refractive index": {"bar": "missed, with an error in a change of 4.1% among films, against a bar of 3.5% and 19% for predicting no change", "least_change_taken_as_resolved": "7%"}, "dielectric constant κ": {"bar": "missed, with an error in a change of 37% (45% among films), against a bar of 15% and 90% for predicting no change", "least_change_taken_as_resolved": "57%"}, "Tauc gap": {"bar": "missed, with an error in a change of 23%, against a bar of 9% and 39% for predicting no change", "least_change_taken_as_resolved": "26%"}, "mean bond length": {"bar": "missed, with an error in a change of 2.7% among films, against a bar of 2% and 22% for predicting no change", "least_change_taken_as_resolved": "4%"}, "mean coordination number": {"bar": "missed, with an error in a change of 13% (15% among films), against a bar of 10% and 69% for predicting no change", "least_change_taken_as_resolved": "17%"}}}, "known_limit": "In the comparison with measurements, five of nine films with much La or Zr had a calculated κ of 1.6 to 1.8 times the measured one, though two of LaLuO₃ had a third too little. So a rise in κ that comes from adding either may not be real.", "atoms_in_the_cell": {"Al": 4, "Hf": 5, "O": 66, "Ti": 10, "Zr": 15}, "density_g_per_cm3": 5.641, "youngs_modulus_gpa": 155.04, "mean_coordination": 6.147, "mean_bond_length_angstrom": 2.06, "formation_energy_ev_per_atom": -3.536, "static_dielectric_constant": 25.131, "refractive_index": 2.227, "tauc_gap_ev": 4.216, "bulk_modulus_gpa": 129.742, "shear_modulus_gpa": 59.592, "electronic_dielectric_constant": 4.761, "hse06_gap_between_levels_at_gamma_ev": 4.324, "failures": [], "structure_from_the_learned_potential": {"cubic_cell_side_angstrom": 10.473, "positions_angstrom": {"Al": [[0.789, 8.829, 7.89], [2.705, 8.118, 5.482], [6.615, 5.074, 5.696], [4.855, 7.017, 7.59]], "Hf": [[0.565, 10.33, 10.401], [5.016, 0.225, 4.711], [0.179, 1.802, 3.249], [3.389, 1.586, 10.197], [8.964, 5.933, 8.253]], "O": [[7.304, 10.404, 8.712], [9.625, 2.282, 7.664], [6.033, 8.464, 4.072], [8.924, 9.643, 5.939], [10.395, 4.589, 7.031], [0.527, 0.356, 1.91], [7.369, 5.008, 9.308], [9.236, 8.178, 3.341], [0.315, 8.463, 0.862], [4.935, 2.277, 3.617], [0.557, 0.079, 4.483], [3.528, 7.121, 4.249], [7.318, 6.206, 4.382], [5.608, 3.233, 7.219], [5.364, 7.964, 8.943], [2.604, 3.816, 4.645], [7.923, 7.654, 7.855], [4.378, 0.427, 8.949], [2.006, 4.68, 9.171], [6.646, 2.412, 9.279], [4.419, 10.126, 2.829], [9.168, 5.914, 2.028], [3.667, 5.327, 2.453], [7.074, 3.514, 4.901], [7.919, 4.836, 6.866], [3.229, 2.97, 1.319], [6.817, 1.181, 1.376], [3.294, 7.656, 7.123], [9.41, 1.178, 10.084], [3.071, 8.023, 1.665], [6.424, 7.155, 1.846], [9.292, 7.183, 5.613], [2.753, 10.415, 0.768], [0.43, 3.307, 1.971], [4.955, 4.918, 5.039], [0.796, 0.173, 7.208], [4.499, 5.312, 7.899], [4.137, 1.527, 6.088], [9.85, 9.373, 8.898], [8.802, 2.069, 3.795], [0.467, 2.586, 5.217], [1.959, 9.251, 9.167], [9.969, 4.55, 9.785], [3.09, 9.827, 5.072], [6.763, 0.483, 3.759], [2.267, 5.385, 6.498], [1.419, 8.323, 3.611], [5.539, 9.349, 0.442], [1.054, 8.335, 6.144], [3.141, 6.794, 9.739], [1.453, 5.706, 1.252], [8.439, 7.007, 10.323], [5.93, 9.838, 6.357], [0.491, 6.991, 8.299], [1.498, 1.693, 9.692], [2.379, 1.552, 3.533], [5.306, 5.237, 0.08], [9.548, 4.54, 4.574], [6.255, 4.582, 2.556], [0.911, 5.938, 4.012], [2.169, 2.743, 7.2], [8.103, 9.281, 1.006], [8.113, 3.451, 1.19], [6.024, 6.795, 6.346], [7.603, 1.473, 6.592], [4.155, 3.307, 9.518]], "Ti": [[2.262, 6.743, 2.801], [2.149, 6.253, 8.194], [10.289, 8.88, 4.833], [7.839, 1.949, 0.122], [0.966, 4.601, 5.328], [9.183, 6.225, 4.071], [9.258, 7.905, 1.405], [10.378, 4.749, 1.113], [3.459, 3.117, 3.14], [5.769, 4.126, 8.891]], "Zr": [[5.849, 1.122, 7.634], [3.708, 8.726, 10.185], [7.182, 8.612, 9.61], [8.802, 3.092, 5.896], [5.343, 6.363, 3.46], [7.163, 5.45, 0.926], [6.981, 2.614, 3.068], [0.669, 3.222, 8.544], [3.356, 4.923, 0.322], [6.395, 9.565, 2.246], [7.301, 8.231, 5.73], [1.939, 1.117, 5.886], [2.375, 9.933, 2.792], [9.056, 0.365, 7.659], [3.828, 3.891, 6.405]]}}, "structure_relaxed_by_dft": {"cubic_cell_side_angstrom": 10.474, "positions_angstrom": {"Al": [[0.774, 8.84, 7.891], [2.692, 8.118, 5.477], [6.618, 5.075, 5.69], [4.85, 7.015, 7.58]], "Hf": [[0.572, 10.343, 10.402], [5.027, 0.212, 4.713], [0.18, 1.794, 3.257], [3.408, 1.591, 10.225], [8.967, 5.925, 8.259]], "O": [[7.306, 10.416, 8.725], [9.604, 2.298, 7.673], [6.033, 8.474, 4.075], [8.924, 9.648, 5.935], [10.396, 4.6, 7.042], [0.542, 0.358, 1.911], [7.377, 5.001, 9.315], [9.256, 8.182, 3.324], [0.324, 8.466, 0.859], [4.933, 2.261, 3.614], [0.559, 0.081, 4.482], [3.53, 7.112, 4.264], [7.326, 6.198, 4.376], [5.613, 3.229, 7.232], [5.365, 7.969, 8.923], [2.602, 3.811, 4.646], [7.925, 7.641, 7.842], [4.385, 0.418, 8.972], [1.997, 4.689, 9.161], [6.625, 2.41, 9.302], [4.423, 10.139, 2.821], [9.168, 5.907, 2.025], [3.67, 5.353, 2.444], [7.066, 3.513, 4.902], [7.918, 4.836, 6.862], [3.239, 2.982, 1.329], [6.808, 1.17, 1.377], [3.289, 7.653, 7.117], [9.426, 1.194, 10.091], [3.063, 8.027, 1.666], [6.431, 7.159, 1.851], [9.304, 7.2, 5.587], [2.749, 10.411, 0.762], [0.439, 3.302, 1.974], [4.952, 4.907, 5.043], [0.78, 0.19, 7.208], [4.511, 5.312, 7.899], [4.149, 1.518, 6.096], [9.841, 9.384, 8.903], [8.805, 2.082, 3.79], [0.464, 2.591, 5.219], [1.952, 9.251, 9.16], [9.976, 4.546, 9.797], [3.093, 9.826, 5.072], [6.773, 0.484, 3.769], [2.272, 5.386, 6.499], [1.435, 8.315, 3.64], [5.546, 9.332, 0.439], [1.052, 8.348, 6.154], [3.146, 6.793, 9.73], [1.459, 5.708, 1.255], [8.447, 7.007, 10.311], [5.944, 9.824, 6.365], [0.472, 6.997, 8.299], [1.518, 1.698, 9.699], [2.376, 1.548, 3.541], [5.312, 5.22, 0.083], [9.551, 4.55, 4.589], [6.247, 4.578, 2.556], [0.916, 5.918, 4.003], [2.159, 2.753, 7.187], [8.113, 9.283, 0.999], [8.101, 3.439, 1.189], [6.01, 6.788, 6.328], [7.59, 1.472, 6.588], [4.132, 3.314, 9.511]], "Ti": [[2.265, 6.751, 2.797], [2.132, 6.262, 8.193], [10.286, 8.877, 4.829], [7.837, 1.941, 0.125], [0.963, 4.596, 5.337], [9.185, 6.222, 4.056], [9.262, 7.909, 1.391], [10.39, 4.75, 1.12], [3.457, 3.11, 3.152], [5.773, 4.129, 8.899]], "Zr": [[5.845, 1.124, 7.643], [3.715, 8.733, 10.169], [7.185, 8.614, 9.599], [8.793, 3.096, 5.896], [5.337, 6.365, 3.469], [7.159, 5.444, 0.933], [6.975, 2.612, 3.071], [0.665, 3.206, 8.554], [3.352, 4.928, 0.311], [6.394, 9.562, 2.243], [7.296, 8.232, 5.744], [1.949, 1.12, 5.884], [2.38, 9.931, 2.789], [9.05, 0.372, 7.646], [3.831, 3.889, 6.414]]}}, "run_times": ["melt and quench on the learned potential PET-MAD-S 1.6 (with VASP's single points, to correct its pressure), 6 runs (97 to 100 atoms): 7,050 to 7,320 s each on 4 vCPUs (AMD EPYC).", "r²SCAN+rVV10 relaxation in VASP, 6 runs (97 to 100 atoms): 320 to 873 s each on 16 vCPUs (AMD EPYC).", "r²SCAN response to a field in VASP, 4 runs (97 to 100 atoms): 1,435 to 3,286 s each on 16 vCPUs (AMD EPYC, Intel Xeon).", "r²SCAN+rVV10 force constants in VASP, 4 runs (97 to 100 atoms): 649 to 1,382 s each on 16 vCPUs (AMD EPYC).", "r²SCAN+rVV10 elastic constants in VASP, 6 runs (97 to 100 atoms): 879 to 1,309 s each on 16 vCPUs (AMD EPYC, Intel Xeon).", "HSE06 levels in VASP, 4 runs (97 to 100 atoms): 227 to 291 s each on 16 vCPUs (AMD EPYC).", "r²SCAN optical spectrum in VASP, 4 runs (97 to 100 atoms): 719 to 991 s each on 16 vCPUs (AMD EPYC, Intel Xeon)."]}